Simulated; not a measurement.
{"series": "Capture at the levels of Rh_i in monoclinic HfO₂", "what_changes": "the charge", "about": "These values are gathered from the members' own records, and the series may have further members that aren't given here. A pair of members is compared in the methods that have both. The methods disagree on it if two put it in opposite orders, each by more than any stated margin, and it's otherwise too close to tell if one is within that margin. Signs are counted likewise. A percentage is null where the mean size is within the margin. Agreement between methods doesn't show that they're right.", "quantities": [{"quantity": "the level above the valence band, in eV", "methods_and_checks": ["DFT, in supercells of 120 to 224 sites, with the screened hybrid HSE06, r²SCAN with 1/ε∞ of exact exchange (DD-r²SCAN), the middle-range hybrid HISS and plain r²SCAN. Each has its own band edges and its own curves, along the line between the two charges' minima. A small v is a vacancy. HSE06's levels passed their lab check, missing 55 measured ones, mostly in Si, Ge and GaN, by 0.13 eV on average (10% of the gap), while HISS's and r²SCAN's failed it. HSE06's differences within a host missed by 0.14 eV, nearly their own mean size, its only three in oxides were about 0.4 eV too shallow, and no gate oxide or silicon nitride was checked."], "members": [{"member": "(+4/+3)", "note": "Its own record has further notes. It's outside the gap in r²SCAN.", "HSE06": 0.2, "DD-r²SCAN": 0.58, "HISS": 0.48, "r²SCAN": -0.2}, {"member": "(+3/+2)", "note": "Its own record has further notes.", "HSE06": 1.35, "DD-r²SCAN": 1.63, "HISS": 1.74, "r²SCAN": 0.68}, {"member": "(+2/+1)", "HSE06": 2.21, "DD-r²SCAN": 2.74, "HISS": 2.85, "r²SCAN": 1.53}, {"member": "(+1/0)", "note": "0 is never the stable charge. Its own record has further notes.", "HSE06": 4.49, "DD-r²SCAN": 4.9, "HISS": 5.23, "r²SCAN": 3.6}, {"member": "(0/-1)", "note": "0 is never the stable charge. Its own record has further notes.", "HSE06": 4.03, "DD-r²SCAN": 4.66, "HISS": 4.96, "r²SCAN": 3.15}], "agreement": {"margin": 0.03, "all methods": {"on_each_pair's_order": {"agree": 10, "disagree": 0}}, "DD-r²SCAN against HSE06": {"on_each_member's_sign": {"agree": 5, "disagree": 0}, "on_each_pair's_order": {"agree": 10, "disagree": 0}, "mean_difference": 0.446, "mean_absolute_difference_as_percent_of_the_mean_size": 18.2, "mean_absolute_difference_in_changes_between_members_as_percent_of_their_mean_size": 7.5}, "HISS against HSE06": {"on_each_member's_sign": {"agree": 5, "disagree": 0}, "on_each_pair's_order": {"agree": 10, "disagree": 0}, "mean_difference": 0.596, "mean_absolute_difference_as_percent_of_the_mean_size": 24.3, "mean_absolute_difference_in_changes_between_members_as_percent_of_their_mean_size": 14.7}, "r²SCAN against HSE06": {"on_each_pair's_order": {"agree": 10, "disagree": 0}, "mean_difference": -0.704, "mean_absolute_difference_as_percent_of_the_mean_size": 28.7, "mean_absolute_difference_in_changes_between_members_as_percent_of_their_mean_size": 10.6}}}, {"quantity": "the mean of the two charges' relaxation energies, in eV", "methods_and_checks": ["DFT, in supercells of 120 to 224 sites, with the screened hybrid HSE06, r²SCAN with 1/ε∞ of exact exchange (DD-r²SCAN), the middle-range hybrid HISS and plain r²SCAN. Each has its own band edges and its own curves, along the line between the two charges' minima. A small v is a vacancy. These missed their lab check: 20 in HSE06, mostly in GaN, were too large by 0.17 eV on average (53% of their mean), as an offset and not a factor, though changes within a host were good to 28%."], "members": [{"member": "(+4/+3)", "note": "Its own record has further notes. r²SCAN's rests on an extended curve.", "HSE06": 0.8, "DD-r²SCAN": 0.83, "r²SCAN": 0.65}, {"member": "(+3/+2)", "note": "Its own record has further notes.", "HSE06": 1.94, "HISS": 2.14, "r²SCAN": 1.66}, {"member": "(+2/+1)", "DD-r²SCAN": 0.97}, {"member": "(+1/0)", "note": "0 is never the stable charge. Its own record has further notes. r²SCAN's rests on an extended curve.", "HSE06": 1.57, "DD-r²SCAN": 1.61, "HISS": 1.66, "r²SCAN": 1.45}, {"member": "(0/-1)", "note": "0 is never the stable charge. Its own record has further notes.", "HSE06": 1.55, "DD-r²SCAN": 1.64, "HISS": 1.7, "r²SCAN": 1.4}]}, {"quantity": "the classical barrier to capturing an electron, in eV, where the level is in the gap and the curves give one under 2.5", "methods_and_checks": ["DFT, in supercells of 120 to 224 sites, with the screened hybrid HSE06, r²SCAN with 1/ε∞ of exact exchange (DD-r²SCAN), the middle-range hybrid HISS and plain r²SCAN. Each has its own band edges and its own curves, along the line between the two charges' minima. A small v is a vacancy. These missed their lab check: half of 16 in HSE06 were 0.12 to 2.3 eV where the measured activation energy is under 0.09, so a high one doesn't show that the real capture is slow."], "members": [{"member": "(+4/+3)", "note": "Its own record has further notes. HSE06's is over 2.5."}, {"member": "(+3/+2)", "note": "Its own record has further notes. HSE06's, DD-r²SCAN's, HISS's and r²SCAN's rest on an extended curve."}, {"member": "(+2/+1)"}, {"member": "(+1/0)", "note": "0 is never the stable charge. Its own record has further notes. DD-r²SCAN's and r²SCAN's rest on an extended curve.", "HSE06": 0.01, "DD-r²SCAN": 0.01, "HISS": 0.01, "r²SCAN": 0.03}, {"member": "(0/-1)", "note": "0 is never the stable charge. Its own record has further notes.", "HSE06": 0.01, "DD-r²SCAN": 0.0, "HISS": 0.05, "r²SCAN": 0.02}]}, {"quantity": "the classical barrier to capturing a hole, in eV, where the level is in the gap and the curves give one under 2.5", "methods_and_checks": ["DFT, in supercells of 120 to 224 sites, with the screened hybrid HSE06, r²SCAN with 1/ε∞ of exact exchange (DD-r²SCAN), the middle-range hybrid HISS and plain r²SCAN. Each has its own band edges and its own curves, along the line between the two charges' minima. A small v is a vacancy. These missed their lab check: half of 16 in HSE06 were 0.12 to 2.3 eV where the measured activation energy is under 0.09, so a high one doesn't show that the real capture is slow."], "members": [{"member": "(+4/+3)", "note": "Its own record has further notes.", "DD-r²SCAN": 0.02, "HISS": 0.05}, {"member": "(+3/+2)", "note": "Its own record has further notes.", "HSE06": 0.03, "DD-r²SCAN": 0.0, "HISS": 0.0}, {"member": "(+2/+1)", "note": "HISS's rests on an extended curve."}, {"member": "(+1/0)", "note": "0 is never the stable charge. Its own record has further notes. HISS's rests on an extended curve."}, {"member": "(0/-1)", "note": "0 is never the stable charge. Its own record has further notes. HSE06's is not found, as too few points count."}]}]}